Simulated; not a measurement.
{"formula": "Ba3GeCl2", "space_group": "C2/c", "property": "relaxed structure and formation energy", "method": {"name": "r²SCAN+rVV10", "program": "dft"}, "notes": ["A learned potential took the relaxation's first steps, and DFT finished it. No distortion of lower symmetry was looked for, except any that an order of spins or orbitals brings, so the crystal may be unstable against one.", "The hull is built from a list of measured and predicted phases of these elements, in the same method. Most of those were relaxed by a learned potential and then loosely by DFT, which in a few left the potential's cell as it was.", "A label such as Ba1 counts that element's sites, in the structure's order.", "The formation energy is relative to bcc Ba, diamond Ge and Cl₂ molecules."], "caution": "Some of these results are doubtful; see the notes after them.", "values": {"formation_energy_eV_per_atom": -1.826, "energy_above_hull_meV_per_atom": 19, "cohesive_energy_eV_per_atom": 4.05, "band_gap_eV": 0.0, "states_at_fermi_level_per_eV_per_atom": 0.1, "unenhanced_sommerfeld_coefficient_mJ_per_K2_per_mol_of_atoms": 0.25, "density_g_per_cm3": 4.32, "volume_Å3_per_atom": 35.61, "magnetic_order": "none", "dimensions_of_bonding": 3, "is_polar": false, "nearest_neighbours_Å": {"Ba–Ge": 3.22, "Ba–Cl": 3.28}, "neighbours": {"Ba1": "2 Ge at 3.23 Å and 4 Cl (2 at 3.28 and 2 at 3.30 Å)", "Ba2": "2 Ge at 3.22 and 3.26 Å and 4 Cl at 3.28 to 3.38 Å", "Ge": "6 Ba (2 at 3.22, 2 at 3.23 and 2 at 3.26 Å) [octahedron, angles 85 to 93°]", "Cl1": "6 Ba (4 at 3.30 and 2 at 3.37 Å) [ClBa₆ octahedron]", "Cl2": "6 Ba (4 at 3.28 and 2 at 3.38 Å) [ClBa₆ octahedron]"}, "lowest_mixture_of_other_formulas": [{"formula": "BaCl2", "space_group": "Pnma", "share_of_atoms": 0.5, "formation_energy_eV_per_atom": -3.03, "structure_is_from": "the Materials Project"}, {"formula": "Ba2Ge", "space_group": "Pnma", "share_of_atoms": 0.5, "formation_energy_eV_per_atom": -0.662, "structure_is_from": "the Materials Project"}], "energy_above_that_mixture_meV_per_atom": 19}, "structure": {"cell": {"a": 7.978, "b": 13.959, "c": 8.152, "beta": 109.72}, "sites": [["Ba", "4c", 0.25, 0.25, 0], ["Ba", "8f", 0.2388, 0.0787, 0.5008], ["Ge", "4e", 0, 0.9112, 0.25], ["Cl", "4e", 0, 0.25, 0.25], ["Cl", "4e", 0, 0.5836, 0.25]], "relaxed_in": "r²SCAN+rVV10", "before_relaxation": {"source": "a calculated one from the Alexandria database", "space_group": "C2/c", "cell": {"a": 8.192, "b": 14.163, "c": 8.254, "beta": 109.96}, "sites": [["Ba", "4c", 0.25, 0.25, 0], ["Ba", "8f", 0.2333, 0.0773, 0.5015], ["Ge", "4e", 0, 0.911, 0.25], ["Cl", "4e", 0, 0.2509, 0.25], ["Cl", "4e", 0, 0.5834, 0.25]]}}, "notes_on_the_results": {"notes": ["The states at the Fermi level are averaged over about 0.1 eV. Its bands overlap so little that this average may be what gives it most of them, so they and the Sommerfeld coefficient are only rough.", "Through its 4 Cl, Ba1 shares edges with 4 Ba, and corners with 12 Ba (Ba–Cl–Ba 88 to 180°). Through its 4 Cl, Ba2 shares edges with 5 Ba, and corners with 10 Ba (Ba–Cl–Ba 87 to 178°). That count leaves out Ge.", "Another structure of this formula, one built by analogy with a form of Ba₃GeI₂, in space group Fddd, lies 14 meV per atom above the crystal.", "No moments survive from a start with parallel spins.", "It has no gap, as the valence and conduction bands overlap, by at least 0.08 eV.", "Its bands, in r²SCAN+rVV10, touch or overlap only slightly, and that functional can close a real gap."], "on_the_method": {"known_error": "On compounds with a large volume per atom in our tests, it missed measured formation enthalpies by 0.06 eV per atom and volumes by 1.7% on average. Its competing phases and elements may have used any of our builds. Put on one zero, their energies agreed within 0.13 meV per atom in nine of ten, but about one magnetic run in fifty ended in another state."}}, "run_times": {"relaxation_and_ground_state": ["The learned potential PET-MAD, first guess at the structure, which DFT may not use (12 atoms): 15 s on 4 vCPUs (AMD EPYC).", "r²SCAN+rVV10 single point (12 atoms, 3×3×3 k-mesh, spin-polarised): 40 s on 4 vCPUs (Intel Xeon).", "r²SCAN+rVV10 single point, 2 runs (12 atoms, 100 k-points, light settings): 10 s and 13 s (spin-polarised) on 16 vCPUs (Intel Xeon).", "r²SCAN+rVV10 relaxation, 3 runs (12 atoms): from 14 s (36 k-points, 6 steps) to 21 s (100 k-points, 5 steps) on 16 vCPUs, summing to 50 s.", "r²SCAN+rVV10 single point with band energies, 2 runs (12 atoms, 5×5×5 k-mesh): 10 s (bands at 45 k-points) and 12 s (bands at 196 k-points) on 16 vCPUs.", "Together these used 29 vCPU-minutes."]}}